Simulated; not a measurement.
{"formula": "CsPuBS4", "space_group": "P-1", "property": "effective masses", "method": {"name": "r²SCAN without spin–orbit coupling or phonons, as the bare bands' conductivity masses, averaged over each edge's carriers at 300 K", "program": "The DFT code and BoltzTraP2 26.3.1", "known_error": "We have no test on magnets or on bands as narrow as its electrons', whose masses depend strongly on the functional, and whose real carriers often hop as small polarons."}, "notes": ["A carrier's mass is the harmonic mean over directions.", "The distance to the next band is the least at one k-point, among the states within 0.1 eV of the edge.", "The moments are held in their order, which a real crystal may have lost at 300 K. Another order, even of nearly the same energy, can halve or double a heavy mass.", "Values are capped at 50 mₑ. A heavier mass is only rough, and the interpolation's noise can make it far too light.", "In reality an actinide's 5f bands are much changed by spin–orbit coupling and by correlation, which are left out, so the figures for any edge that is made of them are only a rough guide.", "The remaining notes are on the crystal's structure and ground state.", "A partly filled 5f shell has several states in r²SCAN, and a calculation can end in one that is up to 0.1 eV per atom above the lowest, with another gap and another ranking of the magnetic orders. An order of the 5f electrons can distort a crystal far more here than it really does: in our tests it strained a cubic one by 3.5%.", "r²SCAN puts the filled 5f levels of plutonium too high and the empty ones too low, so the real gap may be much wider than r²SCAN's.", "r²SCAN can choose the wrong magnetic order, or give one to a crystal that really has none."], "caution": "Some of these results are doubtful; see the notes after them.", "structure": {"cell": {"a": 6.087, "b": 6.486, "c": 9.289, "alpha": 86.86, "beta": 72.37, "gamma": 83.95}, "sites": [["Cs", "2i", 0.2183, 0.2498, 0.0611], ["Pu", "2i", 0.3086, 0.7824, 0.4534], ["B", "2i", 0.1334, 0.2476, 0.6611], ["S", "2i", 0.1533, 0.2317, 0.4476], ["S", "2i", 0.1809, 0.7388, 0.2085], ["S", "2i", 0.2938, 0.4781, 0.6897], ["S", "2i", 0.3146, 0.0007, 0.7022]], "relaxed_in": "r²SCAN", "starting_structure": "a calculated one from the Alexandria database"}, "values": {"electron_mass_mₑ": 36, "electron_masses_by_direction_mₑ": {"at 2° from a": 19, "at 3° from the normal to the ac plane": 33, "normal to the ab plane": "over 50"}, "electron_density_of_states_mass_mₑ": 15, "effective_density_of_conduction_states_at_300_K_per_cm3": 1.4e+21, "distance_to_the_next_conduction_band_of_its_spin_eV": 0.02, "hole_mass_mₑ": 1.3, "hole_masses_by_direction_mₑ": {"at 2° from b": 0.57, "at 9° from a": 1.8, "normal to the ab plane": "over 50"}, "hole_density_of_states_mass_mₑ": 2.6, "effective_density_of_valence_states_at_300_K_per_cm3": 1e+20, "distance_to_the_next_valence_band_of_its_spin_eV": 0.12}, "ground_state": {"method": "r²SCAN", "program": "dft", "energy_above_hull_meV_per_atom": 31, "magnetic_order": "antiferromagnetic"}, "notes_on_the_results": {"notes": ["Electrons: 18.8 mₑ at 2° from a, 32.8 at 3° from the normal to the ac plane and 1800 normal to the ab plane, with a harmonic mean of 35.6. Their density-of-states mass, with all bands and valleys, is 14.5 mₑ. At the edge's own wavevector, the next band of its spin lies 0.13 eV higher. Among the states within 0.1 eV of the edge, that vertical distance falls to about 0.02 eV.", "Holes: 0.57 mₑ at 2° from b, 1.79 at 9° from a and 270 normal to the ab plane, with a harmonic mean of 1.29. Their density-of-states mass, with all bands and valleys, is 2.56 mₑ. At the edge's own wavevector, the next band of its spin lies 0.20 eV lower. Among the states within 0.1 eV of the edge, that vertical distance falls to about 0.12 eV.", "HSE06 puts a band edge in another valley, so the masses may differ from these.", "The gap of these bands, 0.58 eV, is well under HSE06's, 1.30, so their edges may be other states than the real ones, or have other shapes.", "The magnetic cell is twice as large as the crystal's primitive cell. That folds the bands, so the next band can be the same one, brought from another wavevector.", "The remaining notes are on the crystal's structure and ground state.", "The crystal's relaxation began in space group P2_1/m with 14 atoms in the primitive cell, and didn't keep that symmetry.", "The ground state's moments on plutonium are the spins alone, without the orbital moments that spin–orbit coupling brings. The real moments on plutonium, and their order, may be quite different, or they may vanish."]}, "run_times": {"this_property": ["r²SCAN single point with band energies, 5 runs (28 atoms, 60 k-points, spin-polarised): from 63 s (bands at 50 k-points) to 3.6 min (bands at 261 k-points) on 16 vCPUs (AMD EPYC), summing to 13 min.", "BoltzTraP2, band interpolation and Boltzmann transport (28 atoms, 22 bands, 572 irreducible k-points): 8 s on 4 vCPUs (AMD EPYC).", "Together these used 3.4 vCPU-hours."]}}